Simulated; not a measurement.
{"formula": "YPd7Sb2", "space_group": "I4/mmm", "property": "Bader charges", "method": {"name": "r²SCAN, with Bader's analysis of the density", "program": "our DFT code", "known_error": "In our tests on over 100 crystals, our DFT code's and VASP's mean charges of an element differed by 0.01 e in the median, and by about 0.3 e at most, in perchlorates, where our DFT code's match a calculation with all the electrons."}, "notes": ["Sites are numbered by element in the order of the structure's list, and are given only where an element's atoms differ by 0.05 e or more.", "A Bader charge is not an oxidation state: in a salt it's usually smaller, and in an alloy it also counts how the atoms share the space.", "Our own script averages the atoms' charges, and gives any maximum of the density on a bond between two like atoms of a non-metal or metalloid to those atoms.", "Electrons between the atoms, as in an electride, count as an atom's unless the density has a maximum there.", "The values leave out spin–orbit coupling."], "values": {"mean_charges_e": {"Y": 1.74, "Pd": -0.41, "Sb": 0.56}, "charges_of_unlike_sites_e": {"Pd1": -0.59, "Pd2": -0.25, "Pd3": -0.45}, "mean_basin_volumes_Å3": {"Y": 13.2, "Pd": 19.0, "Sb": 19.1}}, "structure": {"cell": {"a": 4.089, "c": 22.09}, "sites": [["Y", "2a", 0, 0, 0], ["Pd", "2b", 0, 0, 0.5], ["Pd", "4d", 0, 0.5, 0.25], ["Pd", "8g", 0, 0.5, 0.0938], ["Sb", "4e", 0, 0, 0.3298]], "relaxed_in": "r²SCAN", "starting_structure": "a calculated one from the Alexandria database"}, "ground_state": {"method": "r²SCAN", "program": "our DFT code", "energy_above_hull_meV_per_atom": 45, "magnetic_order": "none"}, "run_times": {"this_property": ["Our DFT code, r²SCAN single point with Bader charges (10 atoms, 576 k-points): 27 s on 4 vCPUs (AMD EPYC)."]}}